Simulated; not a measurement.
{"formula": "Sr2Hf3O8", "space_group": "C2/m", "property": "infrared spectrum", "method": {"name": "r²SCAN, from the harmonic vibrations at Γ and the Born charges", "program": "dft", "known_error": "In our tests of r²SCAN on 200 measured infrared and Raman lines of 41 crystals, half of the frequencies were within 1.6% and nine in ten within 7%, soft ones worst, but no intensity was compared with a measurement."}, "notes": ["By symmetry, the optical modes are 10Ag + 8Bg, seen in Raman spectra alone; and 7Au + 11Bu, seen in infrared spectra alone.", "Only a few kinds of bond are examined in naming a mode's motion, so it may also stretch others.", "The lines are at their harmonic, transverse frequencies. Stability away from Γ wasn't calculated. Intensities are areas, averaged over directions and for a mole of the formula as it's written. A relative one has the largest as 100, and is null where symmetry forbids the line. Brackets give the direction of the field that is absorbed. Only the main shares of the kinetic energy are given.", "The values leave out spin–orbit coupling.", "The remaining notes are on the crystal's structure and ground state.", "The gap in r²SCAN is typically 20 to 30% too narrow, by our tests."], "structure": {"cell": {"a": 11.859, "b": 6.515, "c": 5.451, "beta": 110.71}, "sites": [["Sr", "4i", 0.2798, 0, 0.8409], ["Hf", "2a", 0, 0, 0], ["Hf", "4h", 0, 0.2629, 0.5], ["O", "4i", 0.0961, 0, 0.4071], ["O", "4i", 0.3969, 0, 0.5445], ["O", "8j", 0.1027, 0.2169, 0.8912]], "relaxed_in": "r²SCAN", "starting_structure": "a calculated one from the Alexandria database"}, "values": {"infrared_active_lines": 18, "strongest_line_cm-1": 279, "its_intensity_km_per_mol": 2721, "total_intensity_km_per_mol": 10612, "highest_polar_longitudinal_frequency_cm-1": 659, "lines": [{"frequency_cm-1": 89, "symmetry": "Bg", "relative_intensity": null, "raman_active": true, "kinetic_energy": "Hf 83%"}, {"frequency_cm-1": 101, "symmetry": "Bu (⊥ b)", "relative_intensity": 0, "raman_active": false, "kinetic_energy": "Hf 95%"}, {"frequency_cm-1": 113, "symmetry": "Au (∥ b)", "relative_intensity": 1, "raman_active": false, "kinetic_energy": "Hf 56%, Sr 41%"}, {"frequency_cm-1": 133, "symmetry": "Bg", "relative_intensity": null, "raman_active": true, "kinetic_energy": "Hf 68%, Sr 27%"}, {"frequency_cm-1": 135, "symmetry": "Bu (⊥ b)", "relative_intensity": 0, "raman_active": false, "kinetic_energy": "Sr 76%, Hf 23%"}, {"frequency_cm-1": 140, "symmetry": "Ag", "relative_intensity": null, "raman_active": true, "kinetic_energy": "Sr 97%"}, {"frequency_cm-1": 144, "symmetry": "Ag", "relative_intensity": null, "raman_active": true, "kinetic_energy": "Sr 92%"}, {"frequency_cm-1": 159, "symmetry": "Au (∥ b)", "relative_intensity": 7, "raman_active": false, "kinetic_energy": "Hf 60%, Sr 35%"}, {"frequency_cm-1": 169, "symmetry": "Bu (⊥ b)", "relative_intensity": 16, "raman_active": false, "kinetic_energy": "Sr 73%, O 15%"}, {"frequency_cm-1": 185, "symmetry": "Bg", "relative_intensity": null, "raman_active": true, "kinetic_energy": "Sr 53%, Hf 34%"}, {"frequency_cm-1": 220, "symmetry": "Bu (⊥ b)", "relative_intensity": 19, "raman_active": false, "kinetic_energy": "Hf 77%, O 22%"}, {"frequency_cm-1": 226, "symmetry": "Ag", "relative_intensity": null, "raman_active": true, "kinetic_energy": "O 86%"}, {"frequency_cm-1": 242, "symmetry": "Bg", "relative_intensity": null, "raman_active": true, "kinetic_energy": "O 89%"}, {"frequency_cm-1": 249, "symmetry": "Ag", "relative_intensity": null, "raman_active": true, "kinetic_energy": "Hf 78%, O 15%"}, {"frequency_cm-1": 272, "symmetry": "Bu (⊥ b)", "relative_intensity": 62, "raman_active": false, "kinetic_energy": "O 79%, Hf 20%"}, {"frequency_cm-1": 279, "symmetry": "Au (∥ b)", "relative_intensity": 100, "raman_active": false, "kinetic_energy": "O 87%", "motion": "stretches Hf–O"}, {"frequency_cm-1": 290, "symmetry": "Au (∥ b)", "relative_intensity": 17, "raman_active": false, "kinetic_energy": "O 95%"}, {"frequency_cm-1": 302, "symmetry": "Bu (⊥ b)", "relative_intensity": 16, "raman_active": false, "kinetic_energy": "O 80%"}, {"frequency_cm-1": 332, "symmetry": "Bu (⊥ b)", "relative_intensity": 12, "raman_active": false, "kinetic_energy": "O 91%", "motion": "stretches Hf–O"}, {"frequency_cm-1": 359, "symmetry": "Bg", "relative_intensity": null, "raman_active": true, "kinetic_energy": "O 97%", "motion": "stretches Hf–O"}, {"frequency_cm-1": 368, "symmetry": "Ag", "relative_intensity": null, "raman_active": true, "kinetic_energy": "O 99%"}, {"frequency_cm-1": 423, "symmetry": "Ag", "relative_intensity": null, "raman_active": true, "kinetic_energy": "O 100%", "motion": "stretches Hf–O"}, {"frequency_cm-1": 434, "symmetry": "Bu (⊥ b)", "relative_intensity": 74, "raman_active": false, "kinetic_energy": "O 85%", "motion": "stretches Hf–O"}, {"frequency_cm-1": 436, "symmetry": "Bg", "relative_intensity": null, "raman_active": true, "kinetic_energy": "O 97%", "motion": "stretches Hf–O"}, {"frequency_cm-1": 446, "symmetry": "Au (∥ b)", "relative_intensity": 28, "raman_active": false, "kinetic_energy": "O 98%", "motion": "stretches Hf–O"}, {"frequency_cm-1": 462, "symmetry": "Bu (⊥ b)", "relative_intensity": 6, "raman_active": false, "kinetic_energy": "O 99%", "motion": "stretches Hf–O"}, {"frequency_cm-1": 464, "symmetry": "Bg", "relative_intensity": null, "raman_active": true, "kinetic_energy": "O 98%", "motion": "stretches Hf–O"}, {"frequency_cm-1": 481, "symmetry": "Au (∥ b)", "relative_intensity": 0, "raman_active": false, "kinetic_energy": "O 97%", "motion": "stretches Hf–O"}, {"frequency_cm-1": 503, "symmetry": "Ag", "relative_intensity": null, "raman_active": true, "kinetic_energy": "O 99%", "motion": "stretches Hf–O"}, {"frequency_cm-1": 514, "symmetry": "Bu (⊥ b)", "relative_intensity": 20, "raman_active": false, "kinetic_energy": "O 93%", "motion": "stretches Hf–O"}, {"frequency_cm-1": 529, "symmetry": "Bg", "relative_intensity": null, "raman_active": true, "kinetic_energy": "O 99%", "motion": "stretches Hf–O"}, {"frequency_cm-1": 554, "symmetry": "Ag", "relative_intensity": null, "raman_active": true, "kinetic_energy": "O 99%", "motion": "stretches Hf–O"}, {"frequency_cm-1": 560, "symmetry": "Bu (⊥ b)", "relative_intensity": 9, "raman_active": false, "kinetic_energy": "O 99%", "motion": "stretches Hf–O"}, {"frequency_cm-1": 632, "symmetry": "Au (∥ b)", "relative_intensity": 3, "raman_active": false, "kinetic_energy": "O 99%", "motion": "stretches Hf–O"}, {"frequency_cm-1": 649, "symmetry": "Ag", "relative_intensity": null, "raman_active": true, "kinetic_energy": "O 99%", "motion": "stretches Hf–O"}, {"frequency_cm-1": 662, "symmetry": "Ag", "relative_intensity": null, "raman_active": true, "kinetic_energy": "O 100%", "motion": "stretches Hf–O"}]}, "ground_state": {"method": "r²SCAN", "program": "dft", "energy_above_hull_meV_per_atom": 69, "magnetic_order": "none"}, "notes_on_the_results": {"notes": ["The Born charges, as means over directions and each element's atoms, are 2.56 for Sr, 4.64 for Hf and −2.38 for O. A line's dipole needn't follow from the mean Born charges, since their principal values run from 2.86 to 6.87 for Hf and from −3.40 to −1.17 for O."]}, "run_times": {"this_property": ["r²SCAN DFPT Γ-point phonons, permittivity and Born charges with their ground state (13 atoms, 48 k-points, further k-points of its own for the field's response): 5 s on one H100 GPU."]}}